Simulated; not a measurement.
{"formula": "ThNiAs", "space_group": "I4_1md", "property": "plasma frequency and Fermi velocity", "method": {"name": "r²SCAN", "program": "The DFT code and BoltzTraP2 26.3.1", "known_error": "In our tests on 28 metals, its plasma frequencies missed the measured ones by 13% in the median and were mostly too high, most of all in the magnets Fe and FeSn, at 1.7 and 2.6 times the measured."}, "notes": ["BoltzTraP2 interpolated the bands from 161 irreducible k-points. The sums over the Fermi surface are at 300 K, without spin–orbit coupling. The plasma frequency is Drude's, unscreened. All electrons are taken to have one mean free path λ, which isn't calculated. Correlations that make electrons heavier are left out."], "structure": {"cell": {"a": 4.083, "c": 14.153}, "sites": [["Th", "4a", 0, 0, 0], ["Ni", "4a", 0, 0, 0.4148], ["As", "4a", 0, 0, 0.5823]], "relaxed_in": "r²SCAN", "starting_structure": "a calculated one from the Open Quantum Materials Database"}, "values": {"plasma_frequency_eV": 2.72, "rms_fermi_velocity_1e5_m_per_s": 2.85, "resistivity_times_mean_free_path_1e-16_ohm_m2": 20.1, "lowest_plasma_frequency_eV": 2.01, "highest_plasma_frequency_eV": 3.01, "resistivity_times_mean_free_path_along_best_axis_1e-16_ohm_m2": 16.5, "resistivity_times_mean_free_path_along_worst_axis_1e-16_ohm_m2": 35.6}, "ground_state": {"method": "r²SCAN", "program": "dft", "energy_above_hull_meV_per_atom": 0, "magnetic_order": "none"}, "notes_on_the_results": {"notes": ["The plasma frequency is 3.01 eV in the ab plane and 2.01 along c, with a root mean square of 2.72. On their own k-mesh, these sums have 0.69 states per eV and atom at the Fermi level.", "The resistivity times λ is 16.5 × 10⁻¹⁶ Ω m² in the ab plane and 35.6 along c, with a harmonic mean of 20.1."]}, "run_times": {"this_property": ["r²SCAN single point with band energies, 2 runs (6 atoms, 400 k-points): 20 s (bands at 87 k-points) and 26 s (bands at 161 k-points) on 4 vCPUs (Intel Xeon).", "r²SCAN single point with band energies (6 atoms, 400 k-points, bands at 320 k-points): 21 s on 16 vCPUs (Intel Xeon).", "BoltzTraP2, band interpolation and Boltzmann transport, 2 runs (6 atoms, 3 bands): 2 s (87 irreducible k-points) and 3 s (161 irreducible k-points) on 4 vCPUs (AMD EPYC).", "Together these used 9.0 vCPU-minutes."]}}